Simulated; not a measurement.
{"formula": "CaSiO3", "space_group": "P2_1/c", "property": "point defect", "of": {"defect": "interstitial H"}, "method": {"name": "r²SCAN supercell at one k-point, searched from several starting structures in PBEsol, corrected for its size, and set against HSE06's band edges", "program": "VASP 6.6.1, with our DFT code for the band edges and the permittivity, and pydefect 0.10.1 for the correction", "known_error": "Hydrogen's levels were 0.07 eV from measured ones on average in eight semiconductors, though in wide gaps it came out deep where a shallow state is also seen; formation energies were 0.5 eV off for Schottky and Frenkel pairs, nearly all in halides, and a like calculation of neutral oxygen vacancies was 0.8 eV off."}, "notes": ["Charges from +1 to −1 were calculated, in a supercell of 120 atoms whose images lie 10.2 Å apart. There, at one mean-value k-point, away from Γ, VASP relaxed eleven defect structures with PBEsol, and then, with r²SCAN, the best at each charge that the defect held. A relaxation stops, often at its first step in the second functional, once it is predicted to gain under 4 meV more in the first or 8 meV in the second, and that gain is counted. One that runs out of steps may have up to 50 meV left. The size correction (after Kumagai and Oba) uses a static permittivity of 6.8 to 7.3 by axis.", "Only its likeliest places were calculated, so a lower one may have been missed. Only the nearest neighbours are listed, so longer bonds may be left out. HSE06 often makes so wide a gap too narrow, by a few tenths of an eV or, in the widest, by over 2 eV, so levels may lie further from one edge or both than is given, and one just inside the true gap may be missed. The edges' error also passes into the formation energies of charged states, and of those with a shallow or localised carrier.", "The remaining notes are on the crystal's structure and ground state.", "The gap in r²SCAN is typically 20 to 30% too narrow, by our tests."], "structure": {"cell": {"a": 7.075, "b": 7.32, "c": 15.417, "beta": 95.51}, "sites": [["Ca", "4e", 0.0289, 0.1246, 0.2527], ["Ca", "4e", 0.2601, 0.6266, 0.5998], ["Ca", "4e", 0.2632, 0.1218, 0.602], ["Si", "4e", 0.2306, 0.1584, 0.9075], ["Si", "4e", 0.2306, 0.5924, 0.9076], ["Si", "4e", 0.4434, 0.6238, 0.3015], ["O", "4e", 0.0346, 0.6392, 0.8494], ["O", "4e", 0.0358, 0.1124, 0.8479], ["O", "4e", 0.2337, 0.1223, 0.0092], ["O", "4e", 0.2369, 0.6278, 0.0099], ["O", "4e", 0.2725, 0.1242, 0.39], ["O", "4e", 0.2997, 0.6238, 0.2144], ["O", "4e", 0.3299, 0.1253, 0.201], ["O", "4e", 0.4063, 0.6967, 0.8644], ["O", "4e", 0.4076, 0.0556, 0.8642]], "relaxed_in": "r²SCAN", "starting_structure": "a measured one from the Crystallography Open Database"}, "values": {"host_band_gap_eV": 6.71, "stable_charges": [1, -1], "transition_levels": [{"charges": "+1/-1", "above_valence_band_eV": 4.51, "below_conduction_band_eV": 2.2}], "formation_energy_with_fermi_level_at_valence_band_top_eV": {"+1": -2.31, "0": 3.18, "-1": 6.71}, "formation_energy_with_fermi_level_in_mid_gap_eV": 1.04, "growth_for_these_energies": {"favours_the_defect": "most", "chemical_potentials_from_elements_at_0_K_eV": {"H": -0.71}, "in_equilibrium_with": ["H₂ gas at 1000 K and 1 bar"]}}, "ground_state": {"method": "r²SCAN", "program": "our DFT code", "energy_above_hull_meV_per_atom": 0, "magnetic_order": "none"}, "notes_on_the_results": {"notes": ["Aligned by the mean electrostatic potential, HSE06's valence-band top lies 0.81 eV below r²SCAN's, and its conduction-band bottom 0.30 eV above r²SCAN's, whose gap is 5.60 eV with the supercell's settings. Unless it is said below, a deep level stays put while those edges move, so its depth changes by that edge's shift.", "The level (+1/−1) takes more than one electron at once (negative U), and there the charge 0 lies 0.98 eV higher.", "At a charge of +1, it has 1 O at 1.03 Å. At a charge of −1, it has 2 Si at 1.62 to 2.35 Å and 1 Ca at 2.45 Å.", "H₂ is taken as no richer than at 1000 K and 1 bar, and all else is at 0 K. Steam and hydrogen's other gaseous compounds are counted only as solids at 0 K, so in a crystal that hydrogen reduces easily the true formation energy is higher. With the Fermi level less than 2.31 eV above the valence-band top its energy is below zero, so it would form until it had pushed the Fermi level back."]}, "run_times": {"this_property": ["Our DFT code, r²SCAN single point (60 atoms, 18 k-points): 12 s on 16 vCPUs (AMD EPYC).", "Our DFT code, HSE06 single point with band energies (60 atoms, 8 k-points, bands at 1 k-point): 2.9 min on 32 vCPUs (AMD EPYC).", "Our DFT code, r²SCAN single point with band energies (60 atoms, 24 k-points, bands at 4 k-points): 21 s on 16 vCPUs (AMD EPYC).", "Our DFT code, r²SCAN DFPT Γ-point phonons, permittivity and Born charges with their ground state (60 atoms, 18 k-points, further k-points of its own for the field's response): 5.3 min on 16 vCPUs (AMD EPYC).", "pydefect, finite-size charge corrections, 11 runs: 2 to 3 s each on 4 vCPUs, summing to 27 s.", "Its runs, timed or not, include those on the perfect crystal, and any on an element, but not those behind its hull of competing phases."]}}